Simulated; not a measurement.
{"formula": "Ge3Si2O(PO4)6", "space_group": "P-31c", "property": "phonon spectrum", "method": {"name": "harmonic phonons by finite displacements in r²SCAN", "program": "The DFT code for the forces and phonopy 4.13 for the interpolation, with our own scripts for the force constants and sums", "known_error": "In our tests of r²SCAN on insulators without moments, the highest optical frequency at Γ, without any longitudinal shift, was typically 1.3% from the measured one (91 crystals) and the entropy at 298 K 1.2% (62), with nine in ten within about 6 and 4%, but one soft polar mode was 30% too low."}, "notes": ["The force constants are from frozen waves at 4 distinct wavevectors, on a superlattice that is at least 15 Å across.", "The LO–TO splitting is from Born charges and ε∞ found by perturbation theory with r²SCAN.", "The sums over the modes are given whether or not the crystal survives to each temperature, and leave out anharmonicity and thermal expansion.", "An instability between the calculated wavevectors could be missed, as could a weak one to a uniform strain.", "The Debye temperature is that of a Debye spectrum with the same mean frequency, and can lie far from the usual one, which rests on the sound waves.", "The dispersion's lines are in the reciprocal axes of the conventional cell, and run from Γ up to the wave that doubles the primitive cell. A point with * is interpolated, which is least sure for the lowest branches, and can make a real mode imaginary. At ζ = 0 the longitudinal modes have their shift for that direction. Only the lowest and the highest modes are listed, and … stands for the rest.", "The remaining notes are on the crystal's structure and ground state.", "The gap in r²SCAN is typically 20 to 30% too narrow, by our tests."], "structure": {"cell": {"a": 7.98, "c": 16.496}, "sites": [["Ge", "2c", "1/3", "2/3", 0.25], ["Ge", "4f", "1/3", "2/3", 0.5241], ["Si", "4e", 0, 0, 0.1531], ["P", "12i", 0.0475, 0.3855, 0.3922], ["O", "2a", 0, 0, 0.25], ["O", "12i", 0.0463, 0.207, 0.8828], ["O", "12i", 0.1155, 0.5405, 0.9105], ["O", "12i", 0.1373, 0.4717, 0.311], ["O", "12i", 0.1988, 0.4445, 0.4592]], "relaxed_in": "r²SCAN", "starting_structure": "a measured one from the Crystallography Open Database"}, "values": {"has_imaginary_modes": false, "highest_frequency_cm-1": 1299, "optical_frequencies_at_gamma_cm-1": [44, 58, 58, 71, 71, 97, 97, 113, 113, 115, 115, 122, 132, 132, 141, 145, 147, 147, 152, 152, 158, 158, 164, 186, 186, 190, 191, 194, 194, 197, 197, 201, 201, 217, 220, 220, 223, 226, 226, 227, 228, 231, 241, 241, 243, 243, 246, 246, 260, 264, 264, 275, 275, 282, 282, 284, 284, 287, 287, 293, 296, 298, 299, 303, 305, 305, 309, 313, 313, 318, 322, 322, 324, 331, 337, 337, 339, 342, 342, 347, 347, 354, 354, 354, 357, 357, 362, 367, 367, 382, 382, 392, 403, 403, 417, 417, 436, 438, 438, 440, 440, 451, 451, 454, 462, 462, 462, 469, 474, 474, 476, 476, 481, 481, 481, 481, 488, 491, 491, 492, 493, 493, 496, 501, 506, 565, 565, 572, 572, 575, 575, 579, 581, 585, 585, 590, 590, 600, 604, 608, 616, 617, 617, 618, 618, 628, 630, 630, 633, 633, 636, 685, 693, 783, 783, 784, 784, 784, 784, 785, 785, 791, 797, 1015, 1015, 1015, 1015, 1023, 1023, 1024, 1024, 1059, 1068, 1068, 1074, 1075, 1075, 1083, 1083, 1086, 1100, 1101, 1101, 1106, 1106, 1109, 1116, 1116, 1116, 1122, 1122, 1125, 1125, 1133, 1133, 1134, 1139, 1139, 1139, 1143, 1154, 1154, 1154, 1154, 1191, 1201, 1224, 1227, 1249, 1249, 1285, 1297, 1299], "frequencies_at_zone_boundary_cm-1": {"A": [40, 40, 40, 40, 64, 64, 82, 82, 82, 82, 99, 99, 113, 113, 113, 113, 143, 143, 143, 143, 155, 155, 155, 155, 169, 169, 187, 187, 187, 187, 189, 189, 201, 201, 201, 201, 224, 224, 224, 224, 224, 224, 228, 228, 238, 238, 243, 243, 243, 243, 254, 254, 272, 272, 272, 272, 284, 284, 284, 284, 292, 292, 292, 292, 293, 293, 302, 302, 311, 311, 322, 322, 322, 322, 323, 323, 335, 335, 335, 335, 338, 338, 351, 351, 355, 355, 361, 361, 361, 361, 372, 372, 372, 372, 411, 411, 411, 411, 435, 435, 439, 439, 439, 439, 456, 456, 456, 456, 456, 456, 476, 476, 476, 476, 479, 479, 481, 481, 481, 481, 492, 492, 492, 492, 499, 499, 505, 505, 568, 568, 568, 568, 575, 575, 580, 580, 588, 588, 588, 588, 602, 602, 614, 614, 617, 617, 617, 617, 632, 632, 632, 632, 633, 633, 692, 692, 783, 783, 783, 783, 785, 785, 785, 785, 794, 794, 1015, 1015, 1015, 1015, 1024, 1024, 1024, 1024, 1070, 1070, 1070, 1070, 1075, 1075, 1092, 1092, 1092, 1092, 1092, 1092, 1112, 1112, 1112, 1112, 1117, 1117, 1123, 1123, 1123, 1123, 1136, 1136, 1136, 1136, 1141, 1141, 1154, 1154, 1154, 1154, 1194, 1194, 1218, 1218, 1249, 1249, 1285, 1285, 1298, 1298], "M": [42, 57, 75, 78, 78, 81, 90, 94, 98, 109, 114, 116, 119, 122, 128, 128, 133, 140, 141, 145, 145, 151, 152, 152, 163, 166, 168, 169, 172, 175, 176, 180, 190, 191, 192, 192, 194, 204, 204, 208, 213, 214, 219, 227, 232, 240, 246, 250, 252, 262, 267, 271, 271, 272, 277, 279, 283, 284, 286, 287, 288, 290, 295, 295, 297, 298, 298, 306, 308, 310, 312, 315, 315, 316, 324, 327, 336, 337, 340, 347, 348, 349, 356, 356, 357, 359, 362, 365, 367, 369, 371, 373, 376, 381, 390, 401, 405, 406, 412, 417, 433, 439, 441, 442, 444, 448, 448, 452, 458, 466, 466, 467, 467, 468, 470, 475, 480, 481, 481, 485, 485, 487, 491, 494, 521, 522, 524, 526, 563, 563, 566, 573, 574, 577, 577, 583, 586, 586, 591, 598, 599, 602, 610, 615, 616, 617, 621, 622, 627, 631, 636, 639, 645, 648, 684, 699, 775, 776, 779, 782, 784, 786, 786, 790, 791, 797, 1019, 1020, 1024, 1024, 1025, 1030, 1040, 1048, 1049, 1050, 1060, 1063, 1076, 1076, 1082, 1087, 1089, 1096, 1099, 1100, 1104, 1105, 1114, 1118, 1121, 1125, 1126, 1127, 1130, 1130, 1130, 1135, 1138, 1142, 1144, 1145, 1146, 1150, 1153, 1159, 1194, 1203, 1227, 1238, 1253, 1254, 1254, 1255, 1287, 1289], "L": [45, 45, 74, 74, 80, 80, 98, 98, 104, 104, 113, 113, 118, 118, 132, 132, 135, 135, 139, 139, 152, 152, 158, 158, 165, 165, 170, 170, 175, 175, 179, 179, 179, 179, 192, 192, 200, 200, 202, 202, 213, 213, 226, 226, 240, 240, 243, 243, 261, 261, 270, 270, 275, 275, 279, 279, 282, 282, 285, 285, 291, 291, 293, 293, 297, 297, 302, 302, 307, 307, 314, 314, 315, 315, 329, 329, 333, 333, 342, 342, 349, 349, 355, 355, 361, 361, 364, 364, 367, 367, 373, 373, 378, 378, 394, 394, 407, 407, 415, 415, 435, 435, 442, 442, 447, 447, 450, 450, 460, 460, 465, 465, 468, 468, 473, 473, 481, 481, 484, 484, 487, 487, 492, 492, 522, 522, 524, 524, 562, 562, 570, 570, 576, 576, 580, 580, 586, 586, 594, 594, 602, 602, 611, 611, 618, 618, 623, 623, 625, 625, 642, 642, 644, 644, 692, 692, 776, 776, 781, 781, 786, 786, 788, 788, 793, 793, 1019, 1019, 1024, 1024, 1028, 1028, 1044, 1044, 1053, 1053, 1059, 1059, 1078, 1078, 1081, 1081, 1096, 1096, 1100, 1100, 1103, 1103, 1119, 1119, 1122, 1122, 1126, 1126, 1129, 1129, 1132, 1132, 1140, 1140, 1145, 1145, 1149, 1149, 1155, 1155, 1198, 1198, 1234, 1234, 1250, 1250, 1258, 1258, 1288, 1288]}, "dispersion_cm-1": {"(ζ, 0, 0)": {"ζ = 0": [0, 0, 0, 44, 58, 58, 71, 71, 97, 97, 113, 113, 115, 115, 122, 132, 132, 141, 145, 147, 147, 152, 152, 158, 158, "…", 1249, 1249, 1285, 1297, 1299], "ζ = 1/4*": [44, 48, 53, 64, 71, 79, 88, 89, 93, 95, 100, 109, 114, 117, 123, "…", 1251, 1252, 1271, 1291, 1294], "ζ = 1/2": [42, 57, 75, 78, 78, 81, 90, 94, 98, 109, 114, 116, 119, 122, 128, 128, "…", 1254, 1254, 1255, 1287, 1289]}, "(ζ, ζ, 0)": {"ζ = 0": [0, 0, 0, 44, 58, 58, 71, 71, 97, 97, 113, 113, 115, 115, 122, 132, 132, 141, 145, 147, 147, 152, 152, 158, 158, "…", 1249, 1249, 1285, 1297, 1299], "ζ = 1/3*": [50, 50, 59, 73, 80, 80, 88, 88, 103, 104, 113, 113, 113, 127, 127, 136, 144, 145, 145, 147, 147, 148, "…", 1227, 1242, 1252, 1252, 1254, 1254, 1287, 1287], "ζ = 1/2": [42, 57, 75, 78, 78, 81, 90, 94, 98, 109, 114, 116, 119, 122, 128, 128, "…", 1254, 1254, 1255, 1287, 1289]}, "(0, 0, ζ)": {"ζ = 0": [0, 0, 0, 44, 58, 58, 71, 71, 97, 97, 113, 113, 115, 115, 122, 132, 132, 141, 145, 147, 147, 152, 152, 158, 158, 164, "…", 1249, 1285, 1285, 1297, 1299], "ζ = 1/4*": [21, 21, 39, 53, 54, 54, 72, 72, 95, 95, 106, 106, 109, 118, 118, 122, 135, 135, 147, 147, 151, 151, 156, 158, 158, "…", 1249, 1285, 1285, 1297, 1298], "ζ = 1/2": [40, 40, 40, 40, 64, 64, 82, 82, 82, 82, 99, 99, 113, 113, 113, 113, 143, 143, 143, 143, 155, 155, 155, 155, 169, 169, 187, 187, 187, 187, 189, 189, 201, 201, 201, 201, 224, 224, 224, 224, 224, 224, 227, 227, 238, 238, 243, 243, 243, 243, "…", 1194, 1194, 1218, 1218, 1249, 1249, 1285, 1285, 1298, 1298]}}, "density_of_states": {"bin_width_cm-1": 100, "percent_of_modes": [4, 13, 13, 14, 13, 8, 7, 5, 0, 0, 9, 10, 4]}, "mean_frequency_cm-1": 551, "mean_frequency_by_element_cm-1": {"Ge": 287, "Si": 612, "P": 665, "O": 550}, "debye_temperature_of_the_mean_frequency_K": 1056, "widest_gap_cm-1": 218, "branch_groups": [{"branches": 128, "range_cm-1": [0, 527], "kinetic_energy_percent": {"O": 73, "Ge": 13, "P": 10}}, {"branches": 26, "range_cm-1": [556, 648], "kinetic_energy_percent": {"O": 62, "P": 30}}, {"branches": 2, "range_cm-1": [684, 700], "kinetic_energy_percent": {"O": 54, "P": 37}}, {"branches": 10, "range_cm-1": [774, 797], "kinetic_energy_percent": {"Si": 41, "P": 30, "O": 29}}, {"branches": 40, "range_cm-1": [1015, 1159], "kinetic_energy_percent": {"O": 74, "P": 23}}, {"branches": 4, "range_cm-1": [1191, 1242], "kinetic_energy_percent": {"O": 77, "P": 16}}, {"branches": 6, "range_cm-1": [1248, 1299], "kinetic_energy_percent": {"O": 66, "P": 32}}], "zero_point_energy_meV_per_atom": 102.4, "vibrational_free_energy_meV_per_atom": {"50 K": 102, "100 K": 101, "200 K": 95, "298 K": 84, "600 K": 20, "1000 K": -116}, "vibrational_entropy_J_per_K_mol_atoms": {"50 K": 0.8, "100 K": 3.0, "200 K": 8.6, "298 K": 13.8, "600 K": 26.6, "1000 K": 37.9}, "isochoric_heat_capacity_J_per_K_mol_atoms": {"50 K": 1.7, "100 K": 5.2, "200 K": 11.2, "298 K": 15.1, "600 K": 20.9, "1000 K": 23.3}, "isochoric_specific_heat_at_298_K_J_per_g_K": 0.632, "mean_on_site_force_constant_N_per_m": {"Ge": 459, "Si": 785, "P": 1054, "O": 408}, "rms_displacement_along_one_axis_at_298_K_Å": {"Ge": 0.065, "Si": 0.065, "P": 0.066, "O": 0.098}, "rms_displacement_along_one_axis_at_0_K_Å": {"Ge": 0.034, "Si": 0.04, "P": 0.038, "O": 0.058}, "rms_displacement_by_axis_at_298_K_Å": {"Ge": {"c": 0.066, "perpendicular to c": 0.065}, "Si": {"c": 0.067, "perpendicular to c": 0.064}, "P": {"c": 0.07, "perpendicular to c": 0.064}, "O": {"c": 0.103, "perpendicular to c": 0.096}}}, "ground_state": {"method": "r²SCAN", "program": "dft", "energy_above_hull_meV_per_atom": 0, "magnetic_order": "none"}, "notes_on_the_results": {"notes": ["The optical frequencies at Γ are without the shift of the longitudinal modes, which takes none above the highest.", "The zone's boundary is listed only where a wave doubles the cell. The softest mode there has 50% of its kinetic energy on O, 24% on Ge and 21% on P, and moves the atoms mostly perpendicular to c."]}, "run_times": {"this_property": ["r²SCAN single point, 167 runs: from 18 s (72 atoms, 24 k-points) to 1.7 min (144 atoms, 12 k-points) on 16 vCPUs (AMD EPYC), summing to 2.9 h.", "r²SCAN DFPT permittivity and Born charges with their ground state (72 atoms, 12 k-points, further k-points of its own for the field's response): 44 s on 16 vCPUs (AMD EPYC).", "phonopy, phonon spectrum and thermal properties from given force constants (72 atoms): 27 s on 4 vCPUs (AMD EPYC).", "phonopy, phonon density of states from given force constants (72 atoms): 10 s on 4 vCPUs (AMD EPYC).", "phonopy, phonon dispersion from given force constants (72 atoms): 4 s on 4 vCPUs (AMD EPYC).", "Together these used 46 vCPU-hours."]}}